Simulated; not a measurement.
{"material": "amorphous SiO₂/largely crystalline HfO₂ with an oxide layer of Cs", "family": "dipole layers between amorphous silica and largely crystalline hafnia", "design": {"dopant": "Cs", "codopant": null, "share": 50}, "added_cations_1e14_per_cm2": {"Cs": 7.26}, "method": "Learned potentials made this structure. NEP89 quenched the two films, and PET-MAD relaxed them, and then, with every mass set to 25 u, melted the middle of the stack at 5000 K, held it at 3200 K for 4.5 ps, cooled it to 1400 K in 9 ps and then to 100 K, and relaxed it. r²SCAN at 500 eV (PAW, Γ point, dipole correction) then relaxed it for up to 12 steps, towards 0.12 eV/Å. Atoms tagged 0 stayed where the potentials put them, and those tagged 2 moved as one body. The undoped stacks' and crystalline oxides' values were calculated beforehand in the DFT code, with the same PAW files. A threshold shift is the vacuum step of a blank, which is the same stack with a layer of HfO₂, less this stack's.", "check_against_measurements": "This method missed its check: for six elements, differences between mean shifts were 0.32 V off, where 0.25 was allowed and predicting no change gives 0.44. That supports a large change's direction, and not its size. The other quantities are unchecked. No measured shift was compared for Cs.", "limits": "There is no silicon channel, gate metal or fixed charge, and the layer was put at the interface by hand. The potentials have no explicit long-range electrostatics. PET-MAD's energies favour large dipoles more than r²SCAN's do, so it probably exaggerates differences between layers. The slab's free faces can set its gap. The melt's height is fixed by an assumed volume for each oxide, which the added thickness mostly repeats.", "note": "This is one small glass. Its step scatters from glass to glass by 0.6 to 1.2 V, depending on the layer, so only the mean of many is a prediction. A state's shares are as the DFT code divides it among the atoms, and another division would give other shares.", "zero_of_the_shifts": "The blank only adds HfO₂ to HfO₂, which should shift nothing, yet its vacuum step lies 0.26 ± 0.05 V from that of the stack with no layer, for an unknown cause. So the zero of these shifts is unsure by about that much, and those from the blank were mostly more negative than the measured ones.", "threshold_shift_of_all_cells_V": {"mean": -2.41, "standard_error": 0.131, "cells": 118, "mean_from_the_stack_with_no_layer": -2.133}, "r2SCAN": {"vacuum_step_hafnia_less_silica_eV": -0.113, "slab_gap_eV": 3.246, "highest_filled_state_shares": {"O": 0.94, "Si": 0.0, "Hf": 0.06, "Cs": 0.0}, "lowest_empty_state_shares": {"O": 0.31, "Si": 0.02, "Hf": 0.03, "Cs": 0.64}, "threshold_shift_V": -1.252, "largest_force_left_eV_per_angstrom": 0.083, "dopants": {"Cs": {"effective_coordination_number": 4.45, "oxygen_bond_angstrom": 2.969, "share_of_its_oxygens_on_Si": 0.55, "share_of_its_oxygens_on_Hf": 0.52}}, "Si_O_Si_bridges": 46, "oxygens_on_one_Si": 5, "O_O_bonds": 0}, "structure_from_the_learned_potentials": {"cell_angstrom": [10.5, 10.5, 31.0], "elements": "O O O O O Si Si O Si Si Si Si O O O O O O Si O O O Si O Si Si O Si Si O O O O O O Si O O O O Si O O O O Si Si Si O O O Si Si Si O O O O O O O Si O O O Si O O Si Si O O Hf O O O Hf Hf O O O O Hf O O Hf O O Hf O Hf O O O Hf O O O O O Hf Hf O O O O O O O Hf O O O O O O O Hf Hf Hf Hf O O O O O Hf O O Hf Hf O O Hf Hf O O Hf Hf O Hf Hf O O Cs Cs Cs Cs Cs O Cs O Cs O Cs O", "tags": "000111011101001011000011101100111010001100010100101011000010011110001111122112112121112111222211122221122222211211121122211122222212112112111221111111111111", "positions_angstrom": [[0.65, 7.372, 8.938], [7.923, 1.244, 9.167], [8.606, 9.774, 6.154], [2.531, 2.57, 13.424], [3.186, 10.155, 10.591], [8.261, 6.539, 10.156], [7.054, 9.508, 6.596], [7.294, 6.43, 11.454], [8.247, 2.786, 9.497], [5.92, 5.662, 11.838], [3.577, 5.791, 7.529], [2.961, 10.098, 16.526], [9.646, 9.429, 8.461], [1.666, 3.479, 5.602], [9.091, 7.909, 10.428], [0.365, 2.667, 7.7], [1.74, 2.01, 11.006], [3.133, 6.949, 11.25], [6.63, 6.561, 7.332], [2.725, 1.775, 7.223], [2.504, 6.864, 6.93], [7.392, 6.573, 8.776], [2.862, 0.91, 13.513], [1.708, 0.172, 12.634], [7.28, 3.207, 12.266], [6.426, 0.661, 8.904], [5.694, 0.488, 10.346], [9.776, 4.131, 11.336], [10.016, 9.482, 6.893], [9.395, 3.806, 5.829], [9.65, 2.859, 10.324], [9.405, 5.395, 10.368], [5.095, 8.853, 11.732], [0.58, 0.2, 6.71], [8.702, 4.033, 12.543], [1.262, 1.297, 7.713], [8.175, 3.65, 8.142], [7.003, 2.709, 5.903], [7.138, 3.242, 10.608], [5.109, 5.492, 10.454], [0.353, 3.848, 6.553], [1.536, 0.612, 9.142], [5.041, 6.431, 7.62], [4.314, 0.716, 12.716], [3.737, 4.37, 6.783], [4.066, 7.742, 12.413], [5.783, 1.675, 6.212], [3.136, 2.977, 6.218], [6.145, 4.312, 12.694], [4.432, 2.27, 5.485], [3.083, 0.61, 15.12], [7.929, 3.869, 6.555], [3.48, 5.547, 10.476], [1.706, 0.34, 10.789], [6.676, 9.743, 8.169], [6.801, 7.912, 6.427], [5.627, 1.62, 7.846], [6.175, 0.134, 5.77], [5.134, 6.581, 12.914], [0.434, 5.36, 7.17], [0.163, 8.031, 6.477], [10.344, 8.607, 9.636], [0.544, 9.546, 10.753], [7.228, 1.889, 13.081], [3.202, 8.261, 13.591], [0.928, 6.899, 7.383], [2.892, 5.455, 8.96], [7.207, 5.324, 6.445], [4.568, 10.348, 11.345], [2.034, 3.218, 11.993], [3.1, 4.266, 11.386], [0.701, 4.186, 12.088], [10.273, 0.505, 20.415], [1.513, 0.198, 23.502], [10.258, 8.303, 25.512], [7.791, 4.531, 19.674], [6.142, 5.322, 18.604], [3.261, 1.615, 23.986], [6.836, 10.354, 18.144], [10.187, 1.937, 21.91], [6.762, 0.245, 25.457], [1.359, 9.872, 19.816], [10.259, 6.863, 23.989], [5.001, 7.623, 19.86], [4.897, 10.041, 19.746], [8.55, 3.403, 21.04], [5.009, 7.978, 23.699], [8.561, 1.745, 19.83], [1.498, 8.408, 21.383], [1.395, 1.945, 19.924], [5.01, 9.451, 25.087], [8.521, 5.45, 23.503], [3.26, 0.246, 25.459], [8.507, 7.976, 23.701], [3.067, 0.576, 19.994], [3.377, 7.229, 21.94], [6.728, 2.426, 21.725], [6.756, 8.304, 25.515], [5.01, 2.729, 23.695], [6.761, 5.494, 25.458], [5.01, 4.201, 25.086], [1.362, 3.225, 21.49], [6.709, 7.137, 17.784], [10.263, 5.494, 25.462], [3.26, 5.496, 25.46], [3.261, 8.306, 25.513], [8.521, 0.198, 23.503], [1.512, 5.448, 23.503], [10.262, 0.244, 25.46], [3.523, 6.123, 20.158], [3.227, 1.911, 21.836], [8.51, 2.727, 23.7], [2.931, 4.346, 20.976], [10.384, 9.778, 21.934], [10.338, 4.318, 20.927], [1.509, 7.976, 23.702], [5.337, 4.922, 20.525], [5.612, 8.776, 18.203], [3.258, 6.866, 23.988], [6.758, 6.865, 23.989], [1.51, 9.451, 25.088], [4.375, 9.19, 16.695], [6.196, 4.158, 17.12], [1.826, 7.136, 19.875], [5.015, 0.202, 23.502], [10.262, 3.054, 25.51], [8.51, 9.45, 25.088], [6.758, 3.055, 25.511], [1.513, 2.726, 23.698], [1.512, 4.2, 25.087], [8.549, 8.778, 21.704], [3.262, 3.054, 25.512], [8.942, 9.51, 19.868], [4.831, 3.262, 21.423], [6.759, 1.617, 23.987], [10.137, 7.347, 21.825], [4.921, 2.062, 19.81], [8.514, 4.2, 25.087], [5.082, 8.75, 21.537], [3.196, 9.672, 21.506], [6.627, 0.846, 19.912], [10.262, 1.613, 23.986], [5.011, 5.451, 23.501], [3.025, 0.562, 17.857], [3.034, 3.27, 17.192], [9.677, 10.183, 17.054], [2.937, 6.734, 15.909], [6.067, 1.582, 15.682], [8.091, 10.012, 12.16], [4.093, 5.67, 18.314], [0.636, 7.716, 13.017], [6.831, 7.56, 21.929], [7.258, 5.806, 15.117], [6.779, 10.043, 21.404], [9.801, 6.449, 18.933], [1.675, 9.2, 16.356]]}, "structure_after_r2SCAN": {"cell_angstrom": [10.5, 10.5, 31.0], "elements": "O O O O O Si Si O Si Si Si Si O O O O O O Si O O O Si O Si Si O Si Si O O O O O O Si O O O O Si O O O O Si Si Si O O O Si Si Si O O O O O O O Si O O O Si O O Si Si O O Hf O O O Hf Hf O O O O Hf O O Hf O O Hf O Hf O O O Hf O O O O O Hf Hf O O O O O O O Hf O O O O O O O Hf Hf Hf Hf O O O O O Hf O O Hf Hf O O Hf Hf O O Hf Hf O Hf Hf O O Cs Cs Cs Cs Cs O Cs O Cs O Cs O", "tags": "000111011101001011000011101100111010001100010100101011000010011110001111122112112121112111222211122221122222211211121122211122222212112112111221111111111111", "positions_angstrom": [[0.65, 7.372, 8.938], [7.923, 1.244, 9.167], [8.606, 9.774, 6.154], [2.492, 2.621, 13.38], [3.158, 10.12, 10.587], [8.259, 6.541, 10.155], [7.054, 9.508, 6.596], [7.296, 6.446, 11.454], [8.235, 2.788, 9.498], [5.907, 5.702, 11.825], [3.577, 5.791, 7.529], [2.499, 9.939, 16.222], [9.646, 9.429, 8.461], [1.666, 3.479, 5.602], [9.081, 7.912, 10.421], [0.365, 2.667, 7.7], [1.878, 2.062, 10.916], [3.168, 7.039, 11.137], [6.63, 6.561, 7.332], [2.725, 1.775, 7.223], [2.504, 6.864, 6.93], [7.392, 6.573, 8.776], [2.759, 0.957, 13.417], [1.585, 0.272, 12.533], [7.252, 3.234, 12.257], [6.426, 0.661, 8.904], [5.661, 0.557, 10.324], [9.765, 4.131, 11.316], [10.016, 9.482, 6.893], [9.395, 3.806, 5.829], [9.64, 2.851, 10.314], [9.386, 5.385, 10.343], [5.154, 8.917, 11.656], [0.58, 0.2, 6.71], [8.695, 4.022, 12.526], [1.262, 1.297, 7.713], [8.175, 3.65, 8.142], [7.003, 2.709, 5.903], [7.127, 3.267, 10.595], [5.124, 5.499, 10.429], [0.353, 3.848, 6.553], [1.536, 0.612, 9.142], [5.041, 6.431, 7.62], [4.229, 0.761, 12.661], [3.737, 4.37, 6.783], [4.067, 7.84, 12.296], [5.783, 1.675, 6.212], [3.136, 2.977, 6.218], [6.141, 4.362, 12.695], [4.432, 2.27, 5.485], [2.814, 0.575, 14.982], [7.929, 3.869, 6.555], [3.498, 5.598, 10.458], [1.695, 0.359, 10.77], [6.676, 9.743, 8.169], [6.801, 7.912, 6.427], [5.627, 1.62, 7.846], [6.175, 0.134, 5.77], [5.092, 6.652, 12.852], [0.434, 5.36, 7.17], [0.163, 8.031, 6.477], [10.343, 8.602, 9.642], [0.534, 9.553, 10.736], [7.162, 1.904, 13.048], [3.19, 8.45, 13.416], [0.928, 6.899, 7.383], [2.892, 5.455, 8.96], [7.207, 5.324, 6.445], [4.541, 10.389, 11.31], [2.051, 3.264, 11.934], [3.104, 4.374, 11.431], [0.693, 4.182, 12.047], [9.642, 0.409, 20.062], [0.881, 0.171, 23.104], [9.625, 8.276, 25.114], [7.179, 4.484, 19.406], [5.612, 5.358, 18.312], [2.628, 1.587, 23.587], [6.268, 10.394, 17.809], [9.576, 1.882, 21.523], [6.129, 0.217, 25.059], [0.734, 9.787, 19.477], [9.626, 6.836, 23.59], [4.4, 7.573, 19.472], [4.321, 10.017, 19.436], [7.96, 3.328, 20.73], [4.376, 7.95, 23.3], [7.958, 1.684, 19.487], [0.875, 8.31, 20.993], [0.771, 1.851, 19.53], [4.377, 9.424, 24.689], [7.888, 5.422, 23.104], [2.627, 0.218, 25.06], [7.874, 7.948, 23.302], [2.45, 0.478, 19.668], [2.748, 7.151, 21.537], [6.09, 2.339, 21.333], [6.123, 8.276, 25.117], [4.377, 2.702, 23.297], [6.129, 5.466, 25.059], [4.378, 4.173, 24.688], [0.754, 3.142, 21.093], [6.252, 7.159, 17.515], [9.63, 5.467, 25.064], [2.628, 5.468, 25.062], [2.628, 8.278, 25.115], [7.888, 0.17, 23.104], [0.88, 5.42, 23.105], [9.63, 0.216, 25.062], [2.922, 6.058, 19.763], [2.599, 1.86, 21.445], [7.878, 2.699, 23.302], [2.299, 4.256, 20.489], [9.712, 9.69, 21.577], [9.738, 4.23, 20.512], [0.877, 7.949, 23.304], [4.726, 4.908, 20.217], [5.115, 8.769, 17.912], [2.626, 6.838, 23.589], [6.125, 6.837, 23.59], [0.878, 9.423, 24.69], [3.873, 9.026, 16.42], [5.86, 4.332, 16.744], [1.218, 7.061, 19.474], [4.382, 0.174, 23.104], [9.629, 3.026, 25.111], [7.878, 9.422, 24.689], [6.126, 3.028, 25.113], [0.88, 2.699, 23.3], [0.88, 4.172, 24.689], [7.941, 8.621, 21.256], [2.63, 3.027, 25.114], [8.383, 9.373, 19.444], [4.201, 3.227, 21.027], [6.127, 1.589, 23.588], [9.528, 7.235, 21.408], [4.294, 2.052, 19.404], [7.881, 4.172, 24.689], [4.486, 8.689, 21.17], [2.577, 9.588, 21.15], [6.009, 0.845, 19.597], [9.629, 1.586, 23.588], [4.379, 5.423, 23.103], [2.416, 0.372, 17.565], [2.206, 3.137, 17.059], [9.191, 9.998, 16.732], [3.181, 6.351, 15.326], [5.657, 1.786, 15.532], [8.063, 10.035, 12.165], [3.558, 5.548, 17.945], [0.555, 8.007, 13.278], [6.197, 7.458, 21.527], [7.367, 5.841, 15.06], [6.217, 9.944, 21.004], [9.29, 6.252, 18.51], [1.225, 9.076, 15.848]]}, "run_times": ["melt and quench of 2 cells with the learned potential PET-MAD, 64 runs (156 atoms): 2,062 to 5,764 s each on 4 vCPUs (AMD EPYC, Intel Xeon).", "r²SCAN relaxation, 125 runs (156 atoms): 145 to 1,074 s each on 16 vCPUs (AMD EPYC, Intel Xeon).", "HSE06 single point, 4 runs (156 atoms): 440 to 993 s each on 16 vCPUs (AMD EPYC, Intel Xeon)."]}